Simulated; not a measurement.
{"formula": "MoSeS", "space_group": "P-3m1", "property": "point defect", "of": {"defect": "Mo vacancy"}, "method": {"name": "HSE06 supercell at one k-point, with the atoms held where r²SCAN+rVV10 left them after a search in PBEsol, and corrected for its size", "program": "VASP 6.6.1, with our DFT code for the band gap and the permittivities, and pydefect 0.10.1 for the correction"}, "notes": ["Charges from +2 to −4 were calculated, in a supercell of 54 atoms whose images lie 9.7 Å apart. There, at one mean-value k-point, away from Γ, VASP relaxed 49 defect structures with PBEsol, and then, with r²SCAN+rVV10, the best at each charge that the defect held. A relaxation stops, often at its first step in the second functional, once it is predicted to gain under 4 meV more in the first or 8 meV in the second, and that gain is counted. One that runs out of steps may have up to 50 meV left. The size correction (after Kumagai and Oba) uses a static permittivity of 6.3 to 15.8 by axis.", "Each charge's spin was chosen at a k-point that splits degenerate levels, and in PBEsol unless another came close there, so a higher one may be the true one."], "caution": "Some of these results are doubtful; see the notes after them.", "structure": {"cell": {"a": 3.238, "c": 12.775}, "sites": [["Mo", "2d", "1/3", "2/3", 0.2401], ["Se", "2d", "1/3", "2/3", 0.6276], ["S", "2d", "1/3", "2/3", 0.8791]], "relaxed_in": "r²SCAN+rVV10", "starting_structure": "a calculated one from the Open Quantum Materials Database"}, "values": {"host_band_gap_eV": 1.26, "stable_charges": [0, -1, -2], "transition_levels": [{"charges": "0/-1", "above_valence_band_eV": 0.33, "below_conduction_band_eV": 0.93}, {"charges": "-1/-2", "above_valence_band_eV": 1.01, "below_conduction_band_eV": 0.26}]}, "ground_state": {"method": "r²SCAN+rVV10", "program": "our DFT code", "energy_above_hull_meV_per_atom": 10, "magnetic_order": "none"}, "notes_on_the_results": {"notes": ["VASP then ran HSE06 on seven of the defect's structures and on the perfect cell, with the atoms held. Those are the states that were stable in r²SCAN or might become so, and the hybrid hasn't tested any other charge. The valence-band top is the perfect cell's highest level, moved by r²SCAN's step from its k-point to the true top, and the gap of 1.3 eV is HSE06's by our DFT code.", "As the Fermi level rises through the gap, the defect's charge goes from 0 to −1, then −2. (0/−1) lies 0.33 eV above the valence-band top and 0.93 eV below the conduction-band bottom. (−1/−2) lies 1.01 eV above the valence-band top and 0.26 eV below the conduction-band bottom. No positive state was found to be stable in the gap (though the crossing (+1/0) lies only 0.13 eV inside the valence band).", "Counting from the valence-band top, the study from r²SCAN+rVV10's energies, in the same gap, has (+1/0) at 0.01 eV; (0/−1) at 0.38 eV; (−1/−2) at 0.86 eV; (−2/−3) at 1.19 eV.", "At a charge of −2, with two unpaired electrons and 62% of the atoms' spin on three Mo, its 3 nearest S (at first 2.41 Å away) move by up to 0.1 Å outwards and 0.2 Å inwards, and its 3 nearest Se (at first 2.52 Å away) move by up to 0.1 Å outwards and 0.1 Å inwards. At a charge of −1, with three unpaired electrons and 69% of the atoms' spin on three Mo, one Se and one S, its 3 nearest S (at first 2.41 Å away) move by up to 0.1 Å outwards and 0.1 Å inwards, and its 3 nearest Se (at first 2.52 Å away) move about 0.05 Å inwards. At a charge of 0, with two unpaired electrons and 73% of the atoms' spin on two Mo, two S and one Se, its 3 nearest S (at first 2.41 Å away) move about 0.05 Å outwards, and its 3 nearest Se (at first 2.52 Å away) move by up to 0.1 Å outwards and 0.3 Å inwards.", "At a charge of −2 or above, the vacancy's holes can bond the anions around it in many ways. So further starting structures brought those anions together, or moved one towards the empty site. The most promising new structures, if any, were also relaxed in r²SCAN+rVV10, and count where it finds them clearly lower. A still lower one isn't ruled out. That near the conduction-band bottom, and at so high a charge, (−1/−2) may not lie in the gap at all, given the error of the correction for the cell's size.", "In r²SCAN another spin lay about as low at a charge of 0, −1, −2 and −3. The hybrid wasn't run with that spin, so such a charge may be more stable than it seems here.", "The remaining notes are on the crystal's structure and ground state.", "At its size, the gap in r²SCAN+rVV10 is typically 20 to 40% too narrow, by our tests, and can be under half the real one."], "on_the_method": {"known_error": "This sort of defect wasn't checked systematically, but donors' levels deeper than 0.1 eV were 0.3 eV from measured ones on average, and anion vacancies' 0.5 eV."}}, "run_times": {"this_property": ["Our DFT code, r²SCAN single point, 2 runs (6 atoms): 5 s (98 k-points) and 9 s (432 k-points) on 4 vCPUs.", "Our DFT code, r²SCAN single point with band energies, 3 runs (6 atoms, 225 k-points): from 5 s (bands at 21 k-points) to 13 s (bands at 179 k-points) on 4 vCPUs (AMD EPYC), summing to 26 s.", "Our DFT code, HSE06 single point with band energies (6 atoms, 225 k-points, bands at 1 k-point): 59 s on 16 vCPUs (AMD EPYC).", "Our DFT code, HSE06 single point (6 atoms, 225 k-points): 38 s on 16 vCPUs (AMD EPYC).", "Our DFT code, r²SCAN single point with band energies (6 atoms, 225 k-points, bands at 4 k-points): 6 s on 4 vCPUs (AMD EPYC).", "Our DFT code, r²SCAN DFPT Γ-point phonons, permittivity and Born charges with their ground state (6 atoms, 225 k-points, further k-points of its own for the field's response): 25 s on 16 vCPUs (AMD EPYC).", "pydefect, finite-size charge corrections, 56 runs: 2 to 3 s each on 4 vCPUs, summing to 2.0 min.", "Its runs, timed or not, include those on the perfect crystal, and the semilocal search for the defect's structures."]}}